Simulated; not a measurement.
{"formula": "Fr2NpS3", "space_group": "C2/c", "property": "refractive index and optical absorption", "method": {"name": "r²SCAN+rVV10 by independent particles, moved to HSE06's gap, without excitons, local fields, phonons or spin–orbit coupling", "program": "dft", "known_error": "We have no test on magnets, and in our tests on 54 other crystals with direct gaps over 1.2 eV, it missed the refractive index measured below the gap by 3% on average."}, "notes": ["Spin–orbit coupling, which is left out, splits a partly filled f shell, and may change the gap and this spectrum markedly.", "The onsets share the error of HSE06's gap. We have no test on such magnets, and in our tests on four magnetic dioxides of actinides HSE06 missed the measured gap by 0.3 eV on average.", "Coordinates of k are in the reciprocal axes of the conventional cell.", "The remaining notes are on the crystal's structure and ground state.", "Nearly all the compounds of Fr from which the hull is built are copies of like elements' compounds, so a missing competing phase is likelier than usual.", "A partly filled 5f shell has several states in r²SCAN, and a calculation can end in one that is up to 0.1 eV per atom above the lowest, with another gap and another ranking of the magnetic orders. An order of the 5f electrons can distort a crystal far more here than it really does: in our tests it strained a cubic one by 3.5%.", "The ground state's moments on neptunium are the spins alone, without the orbital moments that spin–orbit coupling brings. The real moments on neptunium, and their order, may be quite different, or they may vanish.", "r²SCAN puts the filled 5f levels of neptunium too high and the empty ones too low, so the real gap may be much wider than r²SCAN's.", "r²SCAN+rVV10 can choose the wrong magnetic order, or give one to a crystal that really has none."], "caution": "Some of these results are doubtful; see the notes after them.", "structure": {"cell": {"a": 13.064, "b": 9.413, "c": 7.292, "beta": 92.27}, "sites": [["Fr", "8f", 0.157, 0.1573, 0.2237], ["Np", "4e", 0, 0.5852, 0.25], ["S", "4e", 0, 0.8517, 0.25], ["S", "8f", 0.1337, 0.4769, 0.4968]], "relaxed_in": "r²SCAN+rVV10", "starting_structure": "a guess, made by putting other elements into another crystal's structure, with its cell estimated from like compounds, by learned potentials and a fit to DFT's volumes"}, "values": {"refractive_index_at_long_wavelengths": 2.09, "electronic_permittivity": 4.39, "refractive_index_at_589_nm": 2.37, "refractive_index_at_589_nm_by_polarisation": {"perpendicular to the bc plane": 2.05, "along b": 2.18, "along c": 2.81}, "birefringence_at_long_wavelengths": 0.262, "birefringence_at_589_nm": 0.757, "abbe_number": null, "onset_of_direct_absorption_at_1_per_μm_eV": 2.33, "onset_above_band_gap_eV": 0.28, "onset_of_direct_absorption_at_10_per_μm_eV": 2.36, "direct_absorption_at_589_nm_per_μm": 0.18, "efficiency_of_an_ideal_solar_cell_0.5_μm_thick_by_direct_absorption_percent": 14.7}, "ground_state": {"method": "r²SCAN+rVV10", "program": "dft", "energy_above_hull_meV_per_atom": 0, "magnetic_order": "ferromagnetic", "kind_of_order_is_decided_in_this_method": false}, "notes_on_the_results": {"notes": ["Every transition is moved up by 1.35 eV, which makes the least direct gap 2.08 eV, as in HSE06. The band gap in HSE06 is 2.04 eV, and without phonons nothing is absorbed between the two.", "The transition across r²SCAN+rVV10's least direct gap, at a point near k = (0.61, 0.02, 0.1), is forbidden or nearly so: its Kane energy 2|p|²/m is under 0.01 eV. No transition at that point up to 3.0 eV higher has a mean Kane energy of 1 eV.", "Some polarisation reaches 1 per μm at 2.32 eV, and at 2.94 eV all of them do, a spread of 0.62 eV. The first polarisation lies along c and the last at 9° from a, 79° apart.", "Up to 9 eV, the mean ε₂, smoothed by 0.1 eV, has peaks of 3.4 at 2.4 eV, 2.3 at 4.7 eV and 4.5 at 6.9 eV.", "Light of 589 nm lies above the direct gap, so the index there is the real part of a complex one, which we haven't tested and which can change fast with the wavelength. The mean index doesn't rise from 656 nm to 486, where it is 2.26 and 1.76, so it has no Abbe number.", "Sunlight (AM1.5G) offers 13.6 mA/cm² above the band gap of 2.04 eV, of which a film 500 nm thick on a mirror, with no reflection at its front, absorbs 9.2. With only the radiative loss of a perfect absorber with that gap, a film's efficiency would be 14.7%. That is as uncertain as the absorption near the edge.", "The shift exceeds the gap that it corrects, so the strength of the absorption near the edge is uncertain. Where that absorption is strong, the index is uncertain too, even at long wavelengths. In a magnet one shift for all transitions is crude, and those within an ion's own shell, which colour many such crystals, are missing. With Np, spin–orbit coupling could lower the edge by anything from almost nothing to about 1.2 eV, and no value from this spectrum is corrected for that. If p, d or f levels of Np form a band edge, spin–orbit coupling mixes them, which can brighten a weak or forbidden transition, though not one that parity forbids, and can shrink the spread between polarisations. r²SCAN+rVV10 misplaces the f levels of Np, so the transitions from or to them are unreliable.", "The remaining notes are on the crystal's structure and ground state.", "The crystal's relaxation began in space group Cmcm with 12 atoms in the primitive cell, and didn't keep that symmetry.", "The magnetic order is undecided, since an order that lay near or below parallel spins in rougher runs has no final run on this structure.", "The gap depends on the magnetic order: on the k-points of the final runs in r²SCAN+rVV10, an order with opposed spins at +9.5 meV per Np has a gap about 0.4 eV wider than the given order's."]}, "run_times": {"this_property": ["HSE06 single point with band energies, 2 runs (12 atoms, 18 k-points, bands at 8 k-points, spin-polarised): 15 to 18 min each on 32 vCPUs (Intel Xeon).", "PBEsol+U single point, 2 runs (12 atoms, 8 k-points, spin-polarised): 13 to 28 s each on 4 vCPUs (AMD EPYC).", "PBEsol+U search for the lowest filling of the orbitals (12 atoms, 8 k-points, spin-polarised, light settings): 52 s on 4 vCPUs (AMD EPYC).", "r²SCAN+rVV10 single point with independent-particle optics, 2 runs (12 atoms, 96 k-points, spin-polarised): 4.1 min (1 k-point for the optics, 45 empty bands) and 55 min (100 empty bands, k·p interpolation between the k-points) on 16 vCPUs (Intel Xeon).", "Together these used 34 vCPU-hours."]}}